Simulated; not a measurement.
{"formula": "Na2AlBr5", "space_group": "Cmcm", "property": "refractive index and optical absorption", "method": {"name": "r²SCAN+rVV10 by independent particles, moved to HSE06's gap, without excitons, local fields, phonons or spin–orbit coupling", "program": "dft", "known_error": "In our tests on 54 crystals with direct gaps over 1.2 eV, it missed the refractive index measured below the gap by 3% on average, while Abbe numbers were about a quarter too high, and absorption near the edge was often only half the measured."}, "notes": ["The onsets rest on HSE06's gap, which is too narrow in such halides, and leave out excitons, which lower a real edge and so take back part of that error. In our tests on five, that gap lay from 1.5 eV under the measured edge of absorption to 0.3 above it.", "The remaining notes are on the crystal's structure and ground state.", "The gap of a halide in r²SCAN+rVV10 is typically 25 to 35% too narrow, by our tests."], "caution": "Some of these results are doubtful; see the notes after them.", "structure": {"cell": {"a": 5.558, "b": 13.266, "c": 12.963}, "sites": [["Na", "8f", 0, 0.1621, 0.0743], ["Al", "4c", 0, 0.8142, 0.25], ["Br", "4c", 0, 0.3012, 0.25], ["Br", "8f", 0, 0.0585, 0.6187], ["Br", "8f", 0, 0.3184, 0.6143]], "relaxed_in": "r²SCAN+rVV10", "starting_structure": "a guess, made by putting other elements into a known structure and scaling its cell"}, "values": {"refractive_index_at_long_wavelengths": 1.76, "electronic_permittivity": 3.09, "refractive_index_at_589_nm": 1.8, "refractive_index_at_589_nm_by_polarisation": {"along a": 1.8, "along b": 1.78, "along c": 1.81}, "birefringence_at_long_wavelengths": 0.02, "birefringence_at_589_nm": 0.023, "abbe_number": 29, "onset_of_direct_absorption_at_1_per_μm_eV": 4.43, "onset_above_band_gap_eV": 0.31, "onset_of_direct_absorption_at_10_per_μm_eV": 4.85, "direct_absorption_at_589_nm_per_μm": 0, "efficiency_of_an_ideal_solar_cell_0.5_μm_thick_by_direct_absorption_percent": 0.0}, "ground_state": {"method": "r²SCAN+rVV10", "program": "dft", "energy_above_hull_meV_per_atom": 122, "magnetic_order": "none"}, "notes_on_the_results": {"notes": ["Every transition is moved up by 0.56 eV, which makes the least direct gap 4.12 eV, as in HSE06. That is also its band gap, to within 0.02 eV.", "The transition across r²SCAN+rVV10's least direct gap, at Γ, is forbidden or nearly so: its Kane energy 2|p|²/m is under 0.01 eV. The first transition at that point whose mean Kane energy is 1 eV or more lies 0.33 eV higher.", "Direct absorption that is under 1 per μm, but can still matter in a thick piece, begins at the least direct gap of 4.12 eV.", "Some polarisation reaches 1 per μm at 4.22 eV, and at 4.54 eV all of them do, a spread of 0.32 eV. By axis, it is first reached at 4.45 eV along a, 4.54 eV along b and 4.22 eV along c.", "Up to 11 eV, the mean ε₂, smoothed by 0.1 eV, has peaks of 1.2 at 5.1 eV, 4.1 at 8.0 eV and 5.1 at 9.4 eV.", "Spin–orbit coupling, which is left out, narrows the band gap by 0.06 eV, and may move the onsets by as much."]}, "run_times": {"this_property": ["HSE06 single point with band energies (16 atoms, 12 k-points, bands at 3 k-points): 20 s on 16 vCPUs (Intel Xeon).", "r²SCAN+rVV10 single point with independent-particle optics (16 atoms, 48 k-points, 24-point k-mesh for the optics, 140 bands, k·p interpolation between the k-points): 2.0 min on 4 vCPUs (Intel Xeon).", "r²SCAN+rVV10 single point with independent-particle optics (16 atoms, 48 k-points, 1 k-point for the optics, 41 empty bands): 39 s on 4 vCPUs (Intel Xeon).", "Together these used 16 vCPU-minutes."]}}